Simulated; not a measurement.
{"formula": "PtSe2Br2", "space_group": "C2/m", "property": "refractive index and optical absorption", "method": {"name": "r²SCAN+rVV10 by independent particles, moved to HSE06's gap, without excitons, local fields, phonons or spin–orbit coupling", "program": "dft", "known_error": "In our tests on 54 crystals with direct gaps over 1.2 eV, it missed the refractive index measured below the gap by 3% on average, while Abbe numbers were about a quarter too high, and absorption near the edge was often only half the measured."}, "notes": ["Local fields would lower the index and the absorption most for light polarised perpendicular to its layers. In our tests on four layered semiconductors, that index less the one within the layers was 0.2 to 0.6 too high, so a large birefringence may be half the real one, and a small one many times too small or of the wrong sign. If p, d or f levels of Pt form a band edge, spin–orbit coupling mixes them, which can brighten a weak or forbidden transition, though not one that parity forbids, and can shrink the spread between polarisations.", "The onsets share the error of HSE06's gap. In our tests on nine compounds of Pd, Pt or Ir without moments, none an oxide, fluoride or chloride, HSE06 missed the measured gap by 0.3 eV on average, either way.", "Coordinates of k are in the reciprocal axes of the conventional cell."], "caution": "The crystal's structure or ground state is in some doubt; see the notes after the results.", "values": {"refractive_index_at_long_wavelengths": 3.35, "electronic_permittivity": 11.2, "refractive_index_at_589_nm": 4.55, "refractive_index_at_589_nm_by_polarisation": {"at 21° from a": 3.47, "along b": 4.77, "at 13° from c": 5.31}, "birefringence_at_long_wavelengths": 0.692, "birefringence_at_589_nm": 1.834, "abbe_number": null, "onset_of_direct_absorption_at_1_per_μm_eV": 1.55, "onset_above_band_gap_eV": 0.18, "onset_of_direct_absorption_at_10_per_μm_eV": 1.72, "direct_absorption_at_589_nm_per_μm": 27, "efficiency_of_an_ideal_solar_cell_0.5_μm_thick_by_direct_absorption_percent": 26.9}, "structure": {"cell": {"a": 14.173, "b": 3.78, "c": 4.665, "beta": 98.9}, "sites": [["Pt", "2a", 0, 0, 0], ["Se", "4i", 0.4417, 0, 0.2846], ["Br", "4i", 0.1666, 0, 0.2578]], "relaxed_in": "r²SCAN+rVV10", "starting_structure": "a guess, made by putting other elements into another crystal's structure, and relaxing or resizing it with learned potentials"}, "ground_state": {"method": "r²SCAN+rVV10", "program": "dft", "energy_above_hull_meV_per_atom": 0, "magnetic_order": "none"}, "notes_on_the_results": {"notes": ["Every transition is moved up by 0.45 eV, which makes the least direct gap 1.49 eV, as in HSE06. The band gap in HSE06 is 1.36 eV, and without phonons nothing is absorbed between the two.", "The transition across r²SCAN+rVV10's least direct gap, at the zone-boundary point k = (1, 0, −0.5), is weak: its Kane energy 2|p|²/m is 0.25 eV, as a mean over polarisations. The first transition at that point whose mean Kane energy is 1 eV or more lies 0.17 eV higher.", "Some polarisation reaches 1 per μm at 1.49 eV, and at 1.93 eV all of them do, a spread of 0.44 eV. The first polarisation lies at 37° from c and the last nearly perpendicular to the bc plane, 62° apart.", "Up to 8 eV, the mean ε₂, smoothed by 0.1 eV, has peaks of 17 at 2.4 eV, 9.5 at 4.4 eV and 4.1 at 6.7 eV.", "Light of 589 nm lies above the direct gap, so the index there is the real part of a complex one, which we haven't tested and which can change fast with the wavelength. The mean index doesn't rise from 656 nm to 486, where it is 4.37 and 3.26, so it has no Abbe number.", "Sunlight (AM1.5G) offers 34.2 mA/cm² above the band gap of 1.36 eV, of which a film 500 nm thick on a mirror, with no reflection at its front, absorbs 27.5 by direct transitions. With only the radiative loss of a perfect absorber with that gap, a film's efficiency would be 26.9%.", "The remaining notes are on the crystal's structure and ground state.", "In our tests on compounds of Rh, Ir, Pd, Pt or Au with oxygen or a halogen, so narrow a gap in r²SCAN+rVV10 was typically 45 to 65% narrower than HSE06's, which may itself be too wide."]}, "run_times": {"this_property": ["HSE06 single point with band energies (5 atoms, 120 k-points, bands at 6 k-points): 25 s on 16 vCPUs (Intel Xeon).", "HSE06 single point (5 atoms, 120 k-points): 12 s on 16 vCPUs (AMD EPYC).", "r²SCAN+rVV10 single point with independent-particle optics (5 atoms, 280 k-points, 140-point k-mesh for the optics, 61 bands, k·p interpolation between the k-points): 42 s on 4 vCPUs (Intel Xeon).", "r²SCAN+rVV10 single point with independent-particle optics (5 atoms, 280 k-points, 1 k-point for the optics, 14 empty bands): 24 s on 4 vCPUs (Intel Xeon).", "Together these used 14 vCPU-minutes."]}}